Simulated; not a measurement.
{"formula": "Pd2HfSi", "space_group": "Cmcm", "property": "band gap", "method": {"name": "HSE06, without phonons or spin–orbit coupling", "program": "dft", "known_error": "In our tests HSE06 closed several narrow gaps, of up to 0.3 eV, and an optical one of 0.75 eV. A zero can also be false where the real crystal has a lower symmetry."}, "values": {"band_gap_eV": 0.0}, "structure": {"cell": {"a": 3.779, "b": 9.631, "c": 6.939}, "sites": [["Pd", "8f", 0, 0.1392, 0.0514], ["Hf", "4c", 0, 0.4432, 0.25], ["Si", "4c", 0, 0.7284, 0.25]], "relaxed_in": "r²SCAN", "starting_structure": "a calculated one from the Alexandria database"}, "ground_state": {"method": "r²SCAN", "program": "dft", "energy_above_hull_meV_per_atom": 77, "band_gap_eV": 0.0, "band_gap_with_spin_orbit_eV": 0.0, "magnetic_order": "none"}, "run_times": {"this_property": ["HSE06 single point with band energies (8 atoms, 108 k-points, bands at 8 k-points): 33 s on 16 vCPUs (Intel Xeon)."]}}